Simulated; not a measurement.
{"formula": "IrAsS", "space_group": "Pca2_1", "property": "Pockels effect", "method": {"name": "r²SCAN perturbation theory for χ⁽²⁾, the Raman tensors, the Born charges and the vibrations at Γ, in a clamped cell at 0 K and at low optical frequency", "program": "The DFT code, with our own scripts for combining those by Veithen, Gonze and Ghosez's formula", "known_error": "In our tests on ten bulk crystals with gaps over 1.5 eV in r²SCAN, a main entry was typically 16% from the measured one and 0.6 to 1.3 times it, but three or four times off against films of AlN and GaN, and other entries were rougher."}, "notes": ["r is in Voigt's notation, with x, y and z along a, b and c. Symmetry gives the entries that aren't listed, and all change sign in the inverted crystal.", "Each largest value is over all polarisations of the light and directions of the field. The field's sense, which isn't given, is the one that makes r positive, and its parts' signs follow that.", "A field E changes the refractive index n by −n³rE/2.", "The values leave out spin–orbit coupling.", "The remaining notes are on the crystal's structure and ground state.", "The gap in r²SCAN is typically 20 to 30% too narrow, by our tests."], "structure": {"cell": {"a": 5.811, "b": 5.815, "c": 5.807}, "sites": [["Ir", "4a", 0.0015, 0.2459, 0], ["As", "4a", 0.1167, 0.6336, 0.1162], ["S", "4a", 0.1129, 0.1355, 0.3871]], "relaxed_in": "r²SCAN", "starting_structure": "a calculated one from the Open Quantum Materials Database"}, "values": {"largest_r_pm_per_V": 0.26, "largest_n3r_pm_per_V": 13.3, "largest_n3r_over_the_permittivity_along_the_field_pm_per_V": 0.78, "of_the_largest_r": {"light_polarised": "along c", "field": "along c", "electrons_part_pm_per_V": 0.1, "ions_part_pm_per_V": 0.16, "clamped_permittivity_along_the_field": 17.0, "vibrations_that_give_most": [{"frequency_cm-1": 262, "part_pm_per_V": 0.12, "kinetic_energy": "80% on As and 16% on Ir"}, {"frequency_cm-1": 133, "part_pm_per_V": -0.1, "kinetic_energy": "80% on Ir and 16% on As"}, {"frequency_cm-1": 174, "part_pm_per_V": 0.06, "kinetic_energy": "98% on Ir"}]}, "r_pm_per_V": {"r33": 0.26, "r23": 0.16, "r42": 0.1, "r13": 0.03, "r51": 0.01}, "electrons_parts_pm_per_V": {"r33": 0.1, "r23": 0.13, "r42": 0.13, "r13": 0.0, "r51": 0.0}, "ions_parts_pm_per_V": {"r33": 0.16, "r23": 0.03, "r42": -0.03, "r13": 0.03, "r51": 0.01}, "refractive_indices_for_light_polarised": {"along a": 3.698, "along b": 3.686, "along c": 3.711}}, "ground_state": {"method": "r²SCAN", "program": "dft", "energy_above_hull_meV_per_atom": 0, "magnetic_order": "none"}, "notes_on_the_results": {"notes": ["The electrons' response keeps r²SCAN's own gap, which is about 1.7 eV on its k-mesh, though a mesh can miss the band edges. The cell is clamped, as above its acoustic resonances, so the part that a piezoelectric strain adds is left out.", "The product n³r is largest for about the same light and field as r.", "The ratio of n³r to the clamped permittivity along the field is largest for about the same light and field as r."]}, "run_times": {"this_property": ["r²SCAN DFPT Raman tensors and χ⁽²⁾ with their ground state (12 atoms, 4×4×4 k-mesh, 6×6×6 k-mesh for the density and further k-points of its own for the field's response): 77 s on 16 vCPUs (AMD EPYC).", "r²SCAN DFPT Γ-point phonons, permittivity and Born charges with their ground state (12 atoms, 96 k-points, further k-points of its own for the field's response): 63 s on 16 vCPUs (AMD EPYC).", "Together these used 37 vCPU-minutes."]}}